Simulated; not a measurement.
{"formula": "CdCo(AsO4)(OH)", "space_group": "Pnma", "property": "effective masses", "method": {"name": "r²SCAN+U without spin–orbit coupling or phonons, as the bare bands' conductivity masses, averaged over each edge's carriers at 300 K", "program": "The DFT code and BoltzTraP2 26.3.1"}, "notes": ["A carrier's mass is the harmonic mean over directions.", "The distance to the next band is the least at one k-point, among the states within 0.1 eV of the edge.", "The moments are held in their order, which a real crystal may have lost at 300 K. Another order, even of nearly the same energy, can halve or double a heavy mass.", "Values are capped at 50 mₑ. A heavier mass is only rough, and the interpolation's noise can make it far too light.", "These masses can depend strongly on the U, and with the same U two codes differed by a quarter in one of our tests. Real carriers in such a crystal may hop as small polarons, which are left out.", "Coordinates of k are in the reciprocal axes of the conventional cell.", "The remaining notes are on the crystal's structure and ground state.", "In our tests on oxides, the gap in r²SCAN with a U missed measured ones by 0.5 eV on average, and was about as often too wide as too narrow.", "r²SCAN+U can choose the wrong magnetic order, or give one to a crystal that really has none."], "caution": "Some of these results are doubtful; see the notes after them.", "values": {"electron_mass_mₑ": 0.36, "electron_masses_by_direction_mₑ": {"along c": 0.32, "along b": 0.37, "along a": 0.4}, "electron_density_of_states_mass_mₑ": 0.36, "effective_density_of_conduction_states_at_300_K_per_cm3": 5.3e+18, "conduction_bottom_at": "Γ", "distance_to_the_next_conduction_band_of_its_spin_eV": 1.65, "hole_mass_mₑ": 3.5, "hole_masses_by_direction_mₑ": {"along b": 1.2, "along a": 49, "along c": "over 50"}, "hole_density_of_states_mass_mₑ": 7.4, "effective_density_of_valence_states_at_300_K_per_cm3": 5e+20, "valence_top_at": "zone-boundary point k = (0.5, 0, 0.5)", "distance_to_the_next_valence_band_of_its_spin_eV": 0.05}, "structure": {"cell": {"a": 7.581, "b": 6.078, "c": 8.724}, "sites": [["Cd", "4c", 0.1335, 0.25, 0.3257], ["Co", "4a", 0, 0, 0], ["H", "4c", 0.2634, 0.25, 0.0359], ["As", "4c", 0.1301, 0.25, 0.6729], ["O", "4c", 0.1437, 0.25, 0.0781], ["O", "4c", 0.314, 0.25, 0.5582], ["O", "4c", 0.469, 0.25, 0.9607], ["O", "8d", 0.1217, 0.0163, 0.7797]], "relaxed_in": "r²SCAN+U (U = 2.3 eV on Co)", "starting_structure": "a calculated one from the Materials Project"}, "ground_state": {"method": "r²SCAN+U", "program": "dft", "energy_above_hull_meV_per_atom": 0, "magnetic_order": "antiferromagnetic"}, "notes_on_the_results": {"notes": ["The valence band comes within 0.02 eV of its top at Γ too.", "Holes, whose edge lies at the zone-boundary point k = (0.5, 0, 0.5): 1.23 mₑ along b, 48.6 along a and 69 along c, with a harmonic mean of 3.53. Their band comes within 0.02 eV of that edge at Γ, where the gap counts as direct. Their density-of-states mass, with all bands and valleys, is 7.39 mₑ. At the edge's own wavevector, the next band of its spin lies 0.17 eV lower. Among the states within 0.1 eV of the edge, that vertical distance falls to about 0.05 eV."], "on_the_method": {"known_error": "We have no test on magnets or on bands as narrow as its holes', whose masses depend strongly on the functional and the U, and whose real carriers often hop as small polarons."}}, "run_times": {"this_property": ["r²SCAN+U single point with band energies, 6 runs (36 atoms, 120 k-points, spin-polarised): from 72 s (bands at 39 k-points) to 2.7 min (bands at 320 k-points) on 16 vCPUs (AMD EPYC), summing to 12 min.", "BoltzTraP2, band interpolation and Boltzmann transport (36 atoms, 12 bands, 631 irreducible k-points): 20 s on 4 vCPUs (AMD EPYC).", "Together these used 3.3 vCPU-hours."]}}